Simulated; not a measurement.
{"fragment": "CH3OH", "formula": "CH4O", "covered_by": "(EtCp)*, 2 in the cell, or 1.3 a nm²", "abbreviations": {"EtCp": "ethylcyclopentadienyl, C7H9"}, "face": "Ru(0001)", "about": "Part of a network of reactions for the thermal atomic layer deposition of Ru on itself. The slab was cut from the crystal at rev-vdW-DF2's lattice (a = 2.711, c = 4.276 Å), and is 6.4 Å thick, with its lowest 50% of atoms held. In rev-vdW-DF2's tests of this slab with Cl, CO and an adatom, a finer k-mesh than the energies' moved an energy of adsorption by up to 0.01 eV (0.5%), a wider cell (where the site was the same) by 0.01 eV (0.6%), and more held layers by 0.07 eV (3.3%), where the percentages are of those energies' mean size.", "method": "Plane-wave PAW DFT in our DFT code. rev-vdW-DF2 made the structures and vibrations, from starts that learned potentials proposed, and r²SCAN+rVV10, optB88-vdW and RPBE are single points on those structures. optB88-vdW is close kin to rev-vdW-DF2, so their agreement shows little. RPBE has no dispersion, so it binds large fragments too weakly, to the slab and to each other. A star marks what is adsorbed. Energies are electronic, with no zero-point energy unless they say so. PET-MAD ran with D3 dispersion. The slab is Ru100, with its lowest 50 atoms held, in a cell of 1.59 nm² by 25 Å, with a dipole correction. Its k-mesh is 2×2 shifted for structures and 3×3 shifted for energies, which are extrapolated from a Gaussian smearing of 0.2 eV. Each energy had a search for lower electronic states. rev-vdW-DF2's also tested for a magnet, and the other methods have spin only where it found one. In a bond or a structure the slab's atoms are marked (s) and the layer's (l), and z is from the slab's highest atom under the layer alone. Atoms count as bonded within 1.22 times the sum of their covalent radii plus 0.1 Å, and hollows of different stacking aren't told apart. Wavenumbers are with the slab held still, so by the reduced mass the stretch of a bond to one of its atoms is too low, by up to about half where that atom is much the lighter. The layer is held still too, so the stretch of a heavy atom's bond to one of its light atoms can be several times too low. The layer's copies are spectators, and whatever the equation names is added to them. Every structure has that same count, which stay whole on the slab but are arranged anew, and its energy is taken against the layer alone, as its own search arranged it, which needn't be the lowest way. What is added can squeeze the spectators into the rest of a small cell, which can cost more than on a wide face at this coverage. Only a metal atom that is added, bare or in a complex, may bond to spectators, and not if one of its ligands is their like. Any other bond to one counts as another species, and so as another step. Whether such a layer would form, or last at a process's temperature, isn't tested here.", "the_layer_alone_in_rev-vdW-DF2": {"copies_by_their_bonds": {"C to 1 Ru (×5)": 2}}, "known_errors": ["Against 9 binding energies of H, O and small molecules on Ru, Rh and Ir, derived from measurements, the mean absolute error was 0.33 eV (29% of the mean size) in rev-vdW-DF2, 0.49 (43%) in r²SCAN+rVV10, 0.33 (29%) in optB88-vdW and 0.29 (25%) in RPBE. In rev-vdW-DF2, all of them were too strong. RPBE's error is mostly that of NH₃ and two alkanes, which it binds too weakly or not at all. In rev-vdW-DF2, 7 differences between them of over 0.2 eV (0.61 on average) were 25% off, and 100% had the right sign. So rev-vdW-DF2 missed our pass mark (0.2 eV and 25%, with differences under 50% off and 85% right in sign). Trends between faces are barely tested. No measured case had a halogen, a precursor or a large ligand, or was on Mo or a compound.", "That check is of clean faces. Among spectators only two values were checked, water's binding among O on Ru and CO's barrier to burning among O on Rh (with 0.44 of a layer, against the measured 0.5), and the mean absolute error was 0.18 eV (20% of the mean size) in rev-vdW-DF2, 0.33 (37%) in r²SCAN+rVV10, 0.18 (21%) in optB88-vdW and 0.27 (30%) in RPBE. These are too few for a pass.", "A lower arrangement may exist. A fragment that is no step's reactant has seldom had such a start.", "Of 161 random states and tops on covered faces, a search twice as long from another seed found one lower by over 0.1 eV for 29 (18%), by 1.12 eV at most, and only a higher one for 25. It found one for 1 of the 2 that had none.", "In 14 random cases with no spin in the narrower cells, VASP's r²SCAN+rVV10 gave the saddles' heights over their two ends within 0.008 eV of this program's on average (1.0% of their mean size), and 0.04 eV at worst."], "search": "The learned potential PET-MAD relaxed 73 starts, and then 32 changes to the lowest. Another learned potential relaxed the lowest again. DFT relaxed 4 of the proposed structures.", "reaction": "CH3OH(g) → CH3OH*", "its_energy_eV": {"covered": {"rev-vdW-DF2": -0.65, "r²SCAN+rVV10": -0.8, "optB88-vdW": -0.69, "RPBE": -0.02, "range": "0.78 eV, 144% of their mean size (0.15 eV without RPBE)", "signs": "too near zero to tell"}, "clean": {"rev-vdW-DF2": -0.76, "r²SCAN+rVV10": -0.92, "optB88-vdW": -0.78, "RPBE": -0.12}}, "rise_from_the_clean_face_eV": {"rev-vdW-DF2": 0.11, "r²SCAN+rVV10": 0.12, "optB88-vdW": 0.09, "RPBE": 0.1, "range": "0.03 eV, 29% of their mean size (0.03 eV without RPBE)", "signs": "agree"}, "in_rev-vdW-DF2": {"bonded": "O to 1 Ru", "bonded_on_the_clean_face": "O to 1 Ru", "bonds_to_the_slab_Å": {"O5–Ru(s)": [2.28]}, "own_bonds_Å": {"C1–H2": 1.1, "C1–H3": 1.1, "C1–H4": 1.1, "C1–O5": 1.45, "O5–H6": 0.98}, "bader_charge_e": -0.01, "bader_charges_e": {"C1": 0.44, "H2": 0.02, "H3": 0.04, "H4": 0.01, "O5": -1.06, "H6": 0.55}, "work_function_eV": {"the_layer_alone": 4.08, "with_it": 3.79}, "wavenumbers_cm-1": "49 64 91 167 185 253 503 951 1032 1123 1285 1402 1425 1435 2910 2986 3034 3460", "to_the_nearest_spectators_Å": ["O5–H(l) 3.55", "H2–H(l) 4.08"], "structure_Å": "C1 0.00 0.00 3.05; H2 -0.01 -1.06 2.74; H3 1.01 0.41 2.90; H4 -0.30 0.10 4.10; O5 -0.88 0.79 2.21; H6 -1.80 0.42 2.27; Ru(s) -0.72 0.71 -0.06; H(l) -0.36 4.28 2.58; H(l) 0.22 -5.13 2.50"}, "notes": ["Some of the clean face's values are from a cell of another width."], "run_times": ["a search for a fragment's layers with the learned potential PET-MAD (244 atoms): 4,527 s on 16 vCPUs (AMD EPYC).", "anneals by molecular dynamics, and relaxations with a learned potential, and not DFT (132 atoms): 118 s on one shared H100.", "relaxations with a learned potential, and not DFT, 2 runs (132 to 138 atoms): 2 to 3 s each on one shared H100.", "rev-vdW-DF2 relaxation of a slab in our DFT code, 8 runs (132 to 138 atoms): 495 to 1,520 s each on 16 vCPUs (AMD EPYC, Intel Xeon).", "rev-vdW-DF2 single point on a slab in our DFT code, with a search for lower electronic states, 4 runs (132 to 138 atoms): 70 to 2,811 s each on 16 vCPUs (AMD EPYC, Intel Xeon).", "a search for a fragment's poses with the learned potential PET-MAD (106 atoms): 218 s on 16 vCPUs (AMD EPYC).", "a search for a fragment's poses among spectators with the learned potential PET-MAD (138 atoms): 512 s on 16 vCPUs (AMD EPYC).", "r²SCAN+rVV10 single point on a slab in our DFT code, with a search for lower electronic states, 2 runs (132 to 138 atoms): 419 to 1,544 s each on 16 vCPUs (AMD EPYC, Intel Xeon).", "optB88-vdW single point on a slab in our DFT code, with a search for lower electronic states, 2 runs (132 to 138 atoms): 338 to 393 s each on 16 vCPUs (Intel Xeon).", "RPBE single point on a slab in our DFT code, with a search for lower electronic states, 2 runs (132 to 138 atoms): 130 to 137 s each on 16 vCPUs (AMD EPYC, Intel Xeon).", "rev-vdW-DF2 force constants of an adsorbate by finite differences in our DFT code (138 atoms): 1,747 s on 16 vCPUs (Intel Xeon)."]}